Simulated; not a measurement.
{"formula": "BaAlGe3", "space_group": "Fmm2", "property": "plasma frequency and Fermi velocity", "method": {"name": "r²SCAN", "program": "The DFT code and BoltzTraP2 26.3.1", "known_error": "In our tests on 28 metals, its plasma frequencies missed the measured ones by 13% in the median and were mostly too high, most of all in the magnets Fe and FeSn, at 1.7 and 2.6 times the measured."}, "notes": ["BoltzTraP2 interpolated the bands from 320 irreducible k-points. The sums over the Fermi surface are at 300 K, without spin–orbit coupling. The plasma frequency is Drude's, unscreened. All electrons are taken to have one mean free path λ, which isn't calculated. Correlations that make electrons heavier are left out."], "values": {"plasma_frequency_eV": 5.72, "rms_fermi_velocity_1e5_m_per_s": 9.81, "resistivity_times_mean_free_path_1e-16_ohm_m2": 16.2, "lowest_plasma_frequency_eV": 1.65, "highest_plasma_frequency_eV": 6.93, "resistivity_times_mean_free_path_along_best_axis_1e-16_ohm_m2": 11.2, "resistivity_times_mean_free_path_along_worst_axis_1e-16_ohm_m2": 102}, "structure": {"cell": {"a": 6.849, "b": 6.951, "c": 9.78}, "sites": [["Ba", "4a", 0, 0, 0], ["Al", "4a", 0, 0, 0.362], ["Ge", "4a", 0, 0, 0.6315], ["Ge", "8b", 0.25, 0.25, 0.2486]], "relaxed_in": "r²SCAN", "starting_structure": "a calculated one from the Alexandria database"}, "ground_state": {"method": "r²SCAN", "program": "dft", "energy_above_hull_meV_per_atom": 103, "magnetic_order": "none"}, "notes_on_the_results": {"notes": ["The plasma frequency is 6.93 eV along b, 6.87 along a and 1.65 along c, with a root mean square of 5.72. On their own k-mesh, these sums have 0.30 states per eV and atom at the Fermi level.", "The resistivity times λ is 11.2 × 10⁻¹⁶ Ω m² along b, 11.6 along a and 102 along c, with a harmonic mean of 16.2."]}, "run_times": {"this_property": ["r²SCAN single point with band energies, 3 runs (5 atoms, 400 k-points): from 18 s (bands at 110 k-points) to 29 s (bands at 320 k-points) on 4 vCPUs, summing to 70 s.", "BoltzTraP2, band interpolation and Boltzmann transport, 2 runs (5 atoms, 4 bands): 11 s (110 irreducible k-points) and 13 s (320 irreducible k-points) on 4 vCPUs (AMD EPYC).", "Together these used 6.3 vCPU-minutes."]}}